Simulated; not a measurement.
{"formula": "Sc8C3O", "space_group": "R-3m", "property": "optical response and colour of a metal", "method": {"name": "r²SCAN", "program": "dft", "known_error": "In our tests on 21 metals, its reflectance near 633 nm missed the measured one by 4 percentage points in the median, but by 19 to 28 in copper, TiN and AuAl₂, and in an earlier test by 38 in VN."}, "notes": ["The spectrum is that of independent particles, without local fields or spin–orbit coupling. The free electrons' damping isn't calculated, but taken as 0.1 eV. The transitions between bands are smeared by 0.1 eV, and their lifetimes, which would smooth peaks and dips, are left out.", "A reflectance is a flat surface's at normal incidence, and the colour is that of its mirror reflection in daylight. They and ε are means over polarisations. The film is free-standing and has that mean ε, and the sunlight is AM1.5G. The sphere is far smaller than the wavelength, and a value for a range is a mean over photon energy. The dip is the lowest clear local minimum from 390 to 750 nm, and its place is only rough.", "The lowest plasmon is taken as the first energy at which ε₁ rises through zero with an ε₂ under 2, or under 5 if that zero is sharp. The strongest peak of energy loss can lie far higher. Over 8 eV ε₁ often grazes zero, so the plasmon can be many eV wide, and another zero could have counted. Its energy hasn't been tested against measurement."], "structure": {"cell": {"a": 6.583, "c": 16.274}, "sites": [["Sc", "6c", 0, 0, 0.244], ["Sc", "18h", 0.1649, 0.8351, 0.0906], ["C", "9d", 0.5, 0, 0.5], ["O", "3b", 0, 0, 0.5]], "relaxed_in": "r²SCAN", "starting_structure": "a calculated one from the Alexandria database"}, "values": {"unscreened_plasma_energy_of_free_electrons_eV": 2.87, "least_unscreened_plasma_energy_over_polarisations_eV": 1.5, "polarisation_of_plasmon_and_onset": "across c", "lowest_plasmon_eV": 12.5, "interband_onset_eV": null, "reflectance_percent": {"450 nm": 28, "550 nm": 31, "633 nm": 44, "650 nm": 45}, "permittivity_at_633_nm": {"ε1": -0.03, "ε2": 10}, "dip_in_reflectance": {"wavelength_nm": 450, "reflectance_percent": 28}, "interband_ε2": {"0.5 eV": 22, "0.75 eV": 13, "1 eV": 15, "1.25 eV": 17, "1.5 eV": 16, "2 eV": 9.4, "3 eV": 7.4, "5 eV": 7.0}, "plasmonic_quality_−ε1/ε2_at_633_nm": 0.0, "colour_CIELAB": {"L*": 64, "a*": 9, "b*": 6, "C*": 11}, "sunlight_absorbed_by_an_opaque_piece_percent": 57, "daylight_through_a_10_nm_film_percent": 50, "width_of_hyperbolic_range_eV": 0.02, "absorption_of_a_small_sphere_in_water_um2_per_um3": {"400 to 700 nm": 21, "700 to 1350 nm": 8.0}, "mean_interband_ε2_from_800_to_2500_nm": 16}, "ground_state": {"method": "r²SCAN", "program": "dft", "energy_above_hull_meV_per_atom": 8, "magnetic_order": "none"}, "notes_on_the_results": {"notes": ["The free electrons' plasma energy is 2.87 eV (3.4 across c and 1.5 along c). The plasmon is given for light polarised across c, where the crystal conducts best. That polarisation's ε₁ first rises through zero at 1.05 eV, but with an ε₂ of 17 that is too damped to count as a plasmon. The lowest zero that is sharp, or has little loss, is the plasmon at 12.50 eV.", "Up to 8 eV, the mean ε₂ of the transitions between bands has local peaks of 24 at 0.6 eV, 18 at 1.4 eV, 8.7 at 3.9 eV and 6.8 at 6.8 eV. For light polarised across c, the ε₂ of the transitions between bands is already over 1 at 0.3 eV, the lowest energy that is looked at, so no onset is given. A clear window, in which it stays under 1 just above the plasmon, is looked for only where the plasmon lies under 5 eV.", "At 633 nm, by axis, ε is −1.5 + 6.8i across c and 2.8 + 17i along c. Depending on the polarisation, it reflects 41% across c and 49% along c, a contrast of 7 points by the unrounded values.", "Between 0.5 and 5 eV, a small sphere of it in water absorbs with its most prominent peak at 2.05 eV, where its cross-section for each volume is 24 μm² per μm³ and ε is −0.40 + 5.9i for the polarisation that absorbs most. By 5 eV that cross-section has risen further, to 53. The sphere's plasmon needs ε₁ near −3.5 and a small ε₂.", "From 0.31 eV to 1.04 eV, ε₁ is negative for one polarisation and positive for another, and that is the widest of several such stretches. But to count as hyperbolic it has to be larger in size than ε₂ in both, and no such range is 0.05 eV wide. Within that stretch it comes nearest at 0.37 eV, where ε is −39 + 32i across c and 8.2 + 6.5i along c."]}, "run_times": {"this_property": ["r²SCAN single point with independent-particle optics (12 atoms, 7×7×7 k-mesh, 101 empty bands): 35 min on 4 vCPUs (AMD EPYC)."]}}